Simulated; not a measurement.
{"formula": "KScP2O7", "space_group": "P2_1/c", "property": "effective masses", "method": {"name": "r²SCAN without spin–orbit coupling or phonons, as the bare bands' conductivity masses, averaged over each edge's carriers at 300 K", "program": "The DFT code and BoltzTraP2 26.3.1"}, "notes": ["A carrier's mass is the harmonic mean over directions.", "The distance to the next band is the least at one k-point, among the states within 0.1 eV of the edge.", "A density-of-states mass gives the effective density of states at 300 K, and can lie under the conductivity mass where a band isn't parabolic.", "Values are capped at 50 mₑ. A heavier mass is only rough, and the interpolation's noise can make it far too light.", "Coordinates of k are in the reciprocal axes of the conventional cell.", "The remaining notes are on the crystal's structure and ground state.", "The gap in r²SCAN is typically 20 to 30% too narrow, by our tests."], "caution": "Some of these results are doubtful; see the notes after them.", "structure": {"cell": {"a": 7.455, "b": 10.42, "c": 8.399, "beta": 106.5}, "sites": [["K", "4e", 0.1753, 0.177, 0.0584], ["Sc", "4e", 0.2344, 0.5986, 0.2585], ["P", "4e", 0.1332, 0.5982, 0.8251], ["P", "4e", 0.443, 0.6395, 0.6919], ["O", "4e", 0.0073, 0.0041, 0.2208], ["O", "4e", 0.0777, 0.7307, 0.7506], ["O", "4e", 0.1428, 0.5924, 0.0058], ["O", "4e", 0.325, 0.6112, 0.5166], ["O", "4e", 0.3406, 0.5668, 0.8125], ["O", "4e", 0.3632, 0.0809, 0.7678], ["O", "4e", 0.4547, 0.7193, 0.2401]], "relaxed_in": "r²SCAN", "starting_structure": "a measured one from the Crystallography Open Database"}, "values": {"electron_mass_mₑ": 24, "electron_masses_by_direction_mₑ": {"along b": 13, "at 3° from c": 34, "at 3° from the normal to the bc plane": "over 50"}, "electron_density_of_states_mass_mₑ": 19, "effective_density_of_conduction_states_at_300_K_per_cm3": 2.1e+21, "conduction_bottom_at": "near k = (0.27, 0, 0.1)", "distance_to_the_next_conduction_band_eV": 0.0, "hole_mass_mₑ": 6.3, "hole_masses_by_direction_mₑ": {"at 6° from the normal to the ab plane": 3.6, "along b": 7.6, "at 6° from a": 15}, "hole_density_of_states_mass_mₑ": 5.8, "effective_density_of_valence_states_at_300_K_per_cm3": 3.5e+20, "valence_top_at": "zone-boundary point k = (0.5, 0, 0)", "distance_to_the_next_valence_band_eV": 0.0}, "ground_state": {"method": "r²SCAN", "program": "dft", "energy_above_hull_meV_per_atom": 0, "magnetic_order": "none"}, "notes_on_the_results": {"notes": ["The conduction band comes within 0.02 eV of its bottom at the zone-boundary point k = (0.5, 0, 0) too.", "Electrons, whose edge lies at a point near k = (0.27, 0, 0.1): 12.6 mₑ along b, 33.5 at 3° from c and 63 at 3° from the normal to the bc plane, with a harmonic mean of 24.0. Their band comes within 0.02 eV of that edge at the zone-boundary point k = (0.5, 0, 0), where the gap counts as direct. Their density-of-states mass, with all bands and valleys, is 19.2 mₑ. At the edge's own wavevector, the next band lies 0.03 eV higher. Among the states within 0.1 eV of the edge, that vertical distance falls to zero."], "on_the_method": {"known_error": "We have no test on bands as narrow as its electrons' and holes', whose masses depend strongly on the functional, and whose real carriers often hop as small polarons."}}, "run_times": {"this_property": ["r²SCAN single point with band energies, 6 runs (44 atoms, 20 k-points): from 9 s (bands at 1 k-point) to 1.9 min (bands at 320 k-points) on 16 vCPUs (AMD EPYC), summing to 5.2 min.", "BoltzTraP2, band interpolation and Boltzmann transport (44 atoms, 20 bands, 303 irreducible k-points): 7 s on 4 vCPUs (AMD EPYC).", "Together these used 84 vCPU-minutes."]}}